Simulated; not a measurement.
{"formula": "Ag2Al2Te3Se", "space_group": "C2", "property": "band gap's change with temperature", "method": {"name": "the non-adiabatic theory of Allen, Heine and Cardona, with r²SCAN's electrons and harmonic phonons from displaced atoms in a supercell, and a learned potential's thermal expansion", "program": "VASP 6.6.1, with our DFT code for the Born charges, the electronic permittivity and the expansion's effect on the gap; UPET 0.3.1 for the learned potentials; phonopy 4.13.0 to test the phonons; and our own scripts for the force constants, the longest polar waves, Fröhlich's estimate and the expansion", "known_error": "In our tests on tetrahedral group IV, III–V and II–VI semiconductors, 12 slopes near 300 K were typically 12% off measurement, mostly too gentle, and 15 zero-point shifts 40% off (most against the values in Miglio et al., arXiv:2011.12765), mostly too large in size, but other crystals may err far more: in LiH the method missed nearly all of the gap's measured fall from 0 to 300 K."}, "notes": ["Each shift, and each change of the cell, is from the static crystal, whose atoms are at rest. A band edge's shift is positive upward in energy. The edges' wave vectors are the ground state's, and a real or warm crystal may order its valleys otherwise. Excitons, spin–orbit coupling and the phonons' anharmonicity are left out.", "The thermal expansion is by the quasi-harmonic approximation to first order, in the learned potential PET-OMAD, on a structure that the potential relaxed and DFT didn't. Its strains are put on the cell that is given, and DFT gives their effect on the gap.", "Such potentials' expansions are typically 10 to 20% off measurement, and sometimes far more, and they often err on which axis expands more.", "The phonons were calculated in one supercell, of 64 atoms and with one wave vector for its electrons, and interpolated to a mesh of 16×16×18, with a correction for longer polar waves.", "The interpolation has the atoms' dipoles but not their quadrupoles, which overstates the piezoelectric coupling to sound, and can steepen the gap's fall by a few hundredths of a meV/K.", "With Te, spin–orbit coupling can change an edge and its shift.", "The vibrations are calculated without rVV10, in the cell that was relaxed with it.", "The real gap of some compounds of Ag widens with warming. If this is such a crystal, even the slope's sign may be wrong. After our tests, and with our DFT code, this method gave PbTe +0.03 meV/K in all and −0.08 at a fixed lattice, against a measured +0.3 to +0.5 (quoted in arXiv:1809.02643).", "Fröhlich's binding, αħω, is what the field of the polar phonons alone would give a carrier at its band edge, and is only for comparison. Its mass is the square of the mean of √m over directions and over the edge's bands, a polar phonon's energy from the edge.", "The gap at 300 K is the ground state's gap without spin–orbit coupling plus the shift, so it has that gap's error.", "The remaining notes are on the crystal's structure and ground state.", "r²SCAN+rVV10 puts Cu's and Ag's filled d levels too high, so such a compound's gap is typically 0.6 to 1.1 eV too narrow, and can close.", "With spin–orbit coupling a gap in r²SCAN+rVV10 is usually too narrow, so it needn't be nearer the real one than the gap without."], "structure": {"cell": {"a": 13.175, "b": 6.289, "c": 6.218, "beta": 117.11}, "sites": [["Ag", "4c", 0.1188, 0, 0.8582], ["Al", "4c", 0.1205, 0.4774, 0.3822], ["Te", "2a", 0, 0.7102, 0], ["Te", "4c", 0.25, 0.7346, 0.7307], ["Se", "2b", 0, 0.27, 0.5]], "relaxed_in": "r²SCAN+rVV10", "starting_structure": "a calculated one from the Open Quantum Materials Database"}, "values": {"slope_at_300_K_meV_per_K": -0.26, "zero_point_shift_meV": -58, "shift_at_300_K_meV": -104, "change_from_0_to_300_K_meV": -46, "band_gap_at_300_K_in_r²SCAN+rVV10_eV": 1.52, "by_vibrations_at_a_fixed_lattice": {"slope_at_300_K_meV_per_K": -0.2, "zero_point_shift_meV": -45, "shift_at_300_K_meV": -83}, "by_thermal_expansion": {"slope_at_300_K_meV_per_K": -0.06, "zero_point_shift_meV": -13, "shift_at_300_K_meV": -21}, "valence_edge_at_a_fixed_lattice": {"at": "Γ", "slope_at_300_K_meV_per_K": 0.01, "zero_point_shift_meV": 21, "shift_at_300_K_meV": 16}, "conduction_edge_at_a_fixed_lattice": {"at": "Γ", "slope_at_300_K_meV_per_K": -0.19, "zero_point_shift_meV": -24, "shift_at_300_K_meV": -66}, "frohlich_coupling": {"hole": 0.44, "electron": 0.25}, "frohlich_binding_meV": {"hole": 13, "electron": 8}, "frohlich_mass_m_e": {"hole": 0.45, "electron": 0.15}, "mean_electronic_permittivity": 7.3, "mean_static_permittivity": 9.2, "mean_polar_phonon_meV": 30, "mean_phonon_meV": 19, "rms_displacement_along_one_axis_pm": {"Al": {"0 K": 5.4, "300 K": 11.6}, "Se": {"0 K": 4.6, "300 K": 12.2}, "Ag": {"0 K": 5.4, "300 K": 17.3}, "Te": {"0 K": 4.2, "300 K": 12.2}}, "volume_change_in_a_learned_potential_percent": {"0 K": 0.45, "300 K": 0.89}, "axes_change_at_300_K_in_a_learned_potential_percent": {"a": 0.52, "b": 0.07, "c": 0.0}}, "ground_state": {"method": "r²SCAN+rVV10", "program": "our DFT code", "energy_above_hull_meV_per_atom": 15, "band_gap_eV": 1.63, "band_gap_with_spin_orbit_eV": 1.5, "magnetic_order": "none"}, "notes_on_the_results": {"notes": ["A second learned potential, PET-MAD, gives its own expansion, likewise of a structure that it relaxed, which moves the gap by −12 meV at 0 K and −24 meV at 300 K, with a slope of −0.067 meV/K.", "Halving that mesh moves the shifts at 0 and 300 K by 6 and 1 meV, and the slope by 0.03 meV/K.", "In VASP's runs for the vibrations, the gap between the wave vectors of the ground state's edges is 1.65 eV before any shift."]}, "run_times": {"this_property": ["Our DFT code, r²SCAN single point (8 atoms, 72 k-points): 15 s on 4 vCPUs (AMD EPYC).", "Our DFT code, r²SCAN DFPT permittivity and Born charges with their ground state (8 atoms, 72 k-points, 6×6×6 k-mesh for the density and further k-points of its own for the field's response): 59 s on 16 vCPUs (AMD EPYC).", "The learned potential PET-OMAD, relaxation, and quasi-harmonic phonons in supercells (8-atom unit cell): 66 s on 4 vCPUs (AMD EPYC).", "Our DFT code, r²SCAN+rVV10 single point, 7 runs (8 atoms, 180 k-points): 27 to 35 s each on 4 vCPUs (AMD EPYC), summing to 3.6 min.", "Our DFT code, r²SCAN+rVV10 single point with band energies, 7 runs (8 atoms, 48 k-points, bands at 58 k-points): 24 to 28 s each on 4 vCPUs (AMD EPYC), summing to 3.0 min.", "The learned potential PET-MAD, relaxation, and quasi-harmonic phonons in supercells (8-atom unit cell): 93 s on 4 vCPUs (AMD EPYC).", "Our DFT code, r²SCAN+rVV10 single point with band energies, 2 runs (8 atoms, 48 k-points, bands at 10 k-points): 13 to 15 s each on 4 vCPUs (AMD EPYC)."]}}